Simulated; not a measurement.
{"material": "Al0.75Sc0.25N with Ca on 8.33% of the cation sites and Zr on 8.33% of the cation sites, stress-free", "series": ["Wurtzites with 4 Ca on cation sites and 4 Zr on cation sites, in a cell of 48 formula units, stress-free: the host changes", "Al0.75Sc0.25N with 4 X on cation sites and 4 Zr on cation sites, in a cell of 48 formula units, stress-free: the element X changes", "Al0.75Sc0.25N with 4 Ca on cation sites and 4 X on cation sites, in a cell of 48 formula units, stress-free: the element X changes", "Al0.75Sc0.25N with n Ca on cation sites and n Zr on cation sites, in a cell of 48 formula units, stress-free: the number n changes"], "method": "Plane-wave PAW DFT in our DFT code, with static nuclei, in a neutral periodic cell of 48 formula units, Al28Sc12Zr4Ca4N48. Structures were searched with the learned potential PET-MAD, which also proposed the steps, and relaxed on r²SCAN+rVV10's forces at the k-point (¼, ¼, ¼). Values in r²SCAN, PBEsol and LDA are each relaxed again in that functional, on its own lattice, and HSE06's are single points on the r²SCAN+rVV10 structures. Energies, gaps and charges are taken on four k-points that include Γ, after a search for lower electronic states, which also tries spin in the main method, and in the others if the gap is narrow. A gap is between the last filled and the first empty level there, a defect's included. The smooth cutoff is centred at 570 eV, or 510 eV in HSE06. The cell's size and c/a are free, and it keeps its hexagonal shape. The cations are in one fixed quasi-random arrangement. Coordinations are Hoppe's effective ones, with their weighted bond lengths. The dopants' and vacancies' sites aren't searched again in the reversed state, so it can differ in energy. Uniform reversal is a climbing elastic band on which the columns of atoms along c are held in step. The atoms are otherwise free. A barrier is its top over the starting state. That top wasn't tested for a second unstable direction, so a lower way may lie beside it. The polarisation is half the charge that a reversal moves along c, by Berry phases. Those phases, and the images' and the reversed state's energies, are at (¼, ¼, ¼). The steepest slope is the field along c at which the band's own path would run downhill throughout. Nothing is relaxed in a field, so it only estimates the intrinsic coercive field. Real films switch by nuclei and moving walls, at lower fields. The free path holds no atoms, and its barrier depends on the cell's size. It was searched with PET-MAD, on which its way between the saddles rests. The other methods have only the saddle that is highest in the main one.", "known_errors": ["The checks against measurements give mean differences, for r²SCAN+rVV10 unless another method is named. Our marks were set beforehand. A value's is in brackets, and changes between compositions or stresses have to be within 50% of their size, with 80% going the right way.", "The polarisation, against the remanent one of AlScN, AlBN, AlYN, AlGdN, GaScN and ZnMgO films: 7% off on 15 values (mark 10%); the changes are 37% off; 6 of 6 go the right way. This met our marks.", "The steepest slope of a uniform reversal's energy against its polarisation, in stress-free cells, against alloy films' coercive fields: 4.0 times as large on 9 values (mark 50%). This missed our marks. In clamped AlScN it's 6 times. Films switch by nuclei and moving walls.", "That slope's relative changes, against those of coercive fields: the changes are 39% off; 12 of 14 go the right way. This met our marks.", "Barriers have no measured values. Other dopants weren't checked, nor the effects of vacancies.", "VASP's r²SCAN+rVV10 differs by 1% on 6 barriers (of 228 meV per formula unit on average).", "In undoped crystals, on 24 barriers (of 409 meV per formula unit on average), the differences from the RPA are 3% for r²SCAN+rVV10, 4% for r²SCAN, 8% for PBEsol, 4% for LDA and 2% for HSE06.", "The free path is searched twice, the second time harder, and the lower sound one is kept. ", "Our DFT code warns that the Berry phases' mesh is coarse, but 2×2×4 k-points changed 7 polarisations by 0.2% at most.", "Another quasi-random arrangement of the dopants changed 12 uniform barriers by 4% on average, and 19 meV per formula unit at most."], "starting_state": {"r²SCAN+rVV10": {"a_A": 3.336, "c_A": 5.024, "c_over_a": 1.506, "mean_u": 0.4003, "least_and_most_buckling_of_a_column_A": [0.24, 0.67], "volume_per_cation_site_A3": 24.22, "by_element": {"Al": {"coordination": 3.9, "bond_A": 1.91, "bader_charge_e": 2.49}, "Zr": {"coordination": 4.0, "bond_A": 2.069, "bader_charge_e": 2.29}, "Sc": {"coordination": 4.0, "bond_A": 2.094, "bader_charge_e": 1.89}, "Ca": {"coordination": 4.0, "bond_A": 2.274, "bader_charge_e": 1.43}, "N": {"coordination": 3.6, "bond_A": 1.962, "bader_charge_e": -2.23}}}, "gap_eV": {"r²SCAN+rVV10": 2.33, "HSE06": 3.13}}, "uniform_reversal": {"by the layered hexagonal structure": {"motion": "Each buckled layer flattens, and buckles the other way.", "barrier_meV_per_formula_unit": {"r²SCAN+rVV10": 81.8, "r²SCAN": 91.5, "PBEsol": 49.6, "LDA": 41.9, "HSE06": 79.8}, "polarisation_uC_per_cm2": {"r²SCAN+rVV10": 101.2, "r²SCAN": 102.3, "PBEsol": 98.3, "LDA": 97.4}, "steepest_slope_as_a_field_there_and_back_MV_per_cm": {"r²SCAN+rVV10": [11.8, 10.8], "r²SCAN": [12.9, 12.1], "PBEsol": [7.9, 7.1], "LDA": [7.0, 6.3]}, "reversed_state's_energy_meV_per_formula_unit": {"r²SCAN+rVV10": 8.7, "r²SCAN": 8.6, "PBEsol": 8.1, "LDA": 7.9}, "r²SCAN+rVV10": {"anions'_mean_travel_against_the_cations_A": 1.004, "effective_charge_of_an_anion_over_that_travel_e": -3.05, "images": {"charge_switched_uC_per_cm2": [0.0, 6.7, 15.3, 27.0, 43.9, 67.9, 98.5, 123.2, 151.9, 172.1, 186.2, 195.5, 202.5], "energy_meV_per_formula_unit": [0.0, 5.1, 19.0, 39.5, 62.3, 76.9, 79.8, 81.2, 72.2, 50.1, 27.8, 13.8, 8.7], "largest_force_left_eV_per_A": 0.04}}, "top": {"r²SCAN+rVV10": {"a_A": 3.481, "c_A": 4.42, "c_over_a": 1.27, "mean_u": 0.52, "least_and_most_buckling_of_a_column_A": [-0.11, -0.04], "volume_per_cation_site_A3": 23.19, "by_element": {"Al": {"coordination": 4.2, "bond_A": 1.969, "bader_charge_e": 2.5}, "Zr": {"coordination": 4.7, "bond_A": 2.11, "bader_charge_e": 2.31}, "Sc": {"coordination": 4.7, "bond_A": 2.122, "bader_charge_e": 1.89}, "Ca": {"coordination": 4.9, "bond_A": 2.272, "bader_charge_e": 1.4}, "N": {"coordination": 4.2, "bond_A": 2.025, "bader_charge_e": -2.24}}}, "gap_eV": {"r²SCAN+rVV10": 1.71, "HSE06": 2.46}}}}, "lowest_free_path_found": {"search": "PET-MAD relaxed 10 paths, towards 1 reversed state. The one that was kept, by its r²SCAN+rVV10 top, began as the route by the layered hexagonal structure, taken by single columns. It has 21 high summits in PET-MAD, of which r²SCAN+rVV10 refined 3.", "barrier_meV_per_formula_unit": {"r²SCAN+rVV10": 49.1, "r²SCAN": 48.1, "PBEsol": 43.7, "HSE06": 47.4}, "r²SCAN+rVV10": {"barrier_eV_per_cell": 2.36, "barrier_over_the_lowest_uniform_one": 0.6, "columns_at_the_top": {"under a fifth of the way": 6, "on their way": 3, "over four fifths of the way": 15}}, "top": {"r²SCAN+rVV10": {"a_A": 3.367, "c_A": 4.947, "c_over_a": 1.469, "mean_u": 0.529, "least_and_most_buckling_of_a_column_A": [-0.61, 0.63], "volume_per_cation_site_A3": 24.29, "by_element": {"Al": {"coordination": 3.9, "bond_A": 1.908, "bader_charge_e": 2.49}, "Zr": {"coordination": 4.0, "bond_A": 2.073, "bader_charge_e": 2.3}, "Sc": {"coordination": 3.9, "bond_A": 2.091, "bader_charge_e": 1.89}, "Ca": {"coordination": 4.5, "bond_A": 2.299, "bader_charge_e": 1.43}, "N": {"coordination": 3.5, "bond_A": 1.96, "bader_charge_e": -2.23}}}, "gap_eV": {"r²SCAN+rVV10": 2.45, "HSE06": 3.24}}}, "changes": {"from": "AlN with Sc on 25% of the cation sites, stress-free", "the barrier to uniform reversal by the layered hexagonal structure, in meV per formula unit": {"r²SCAN+rVV10": -35.6, "r²SCAN": -35.3, "PBEsol": -35.8, "LDA": -37.9, "HSE06": -35.5, "methods_agree_on_the_sign": "yes"}, "the barrier on the lowest free path found, in meV per formula unit": {"r²SCAN+rVV10": -26.1, "r²SCAN": -25.1, "PBEsol": -27.7, "HSE06": -24.9, "methods_agree_on_the_sign": "yes among these, but there is no value in LDA"}, "the polarisation that reverses by the layered hexagonal structure, in μC/cm²": {"r²SCAN+rVV10": -15.7, "r²SCAN": -15.0, "PBEsol": -17.3, "LDA": -19.2, "methods_agree_on_the_sign": "yes"}}, "r²SCAN+rVV10_structure_at_the_top_by_the_layered_hexagonal_structure": {"cell_A": [[10.443, 0.0, 0.0], [0.0, 12.059, 0.0], [0.0, 0.0, 8.84]], "fractional_positions": {"Al": "0.9990 0.0003 0.9695; 0.1617 0.2442 0.9720; 0.9993 0.1579 0.2090; 0.1719 0.4091 0.2081; 0.0007 0.0003 0.4679; 0.9970 0.1567 0.7282; 0.0007 0.4981 0.9901; 0.1607 0.9237 0.2226; 0.0081 0.4994 0.4517; 0.1650 0.7538 0.4673; 0.0005 0.6714 0.7213; 0.1581 0.9192 0.7162; 0.3357 0.1668 0.2126; 0.4960 0.4110 0.2170; 0.5091 0.2528 0.4627; 0.3354 0.5009 0.9749; 0.4968 0.7567 0.9763; 0.4994 0.9227 0.2150; 0.4906 0.7507 0.4605; 0.4973 0.9198 0.7227; 0.8439 0.2415 0.9745; 0.6723 0.1643 0.2240; 0.8368 0.2412 0.4642; 0.6725 0.1636 0.7140; 0.8325 0.7610 0.9728; 0.8333 0.9266 0.2231; 0.6583 0.4979 0.4590; 0.8411 0.9244 0.7129", "Zr": "0.1636 0.2447 0.4652; 0.1617 0.4191 0.7369; 0.8405 0.4088 0.7174; 0.6658 0.6773 0.7230", "Sc": "0.1553 0.7547 0.9731; 0.3251 0.9968 0.9740; 0.5068 0.2476 0.9816; 0.3305 0.9942 0.4691; 0.3388 0.1644 0.7276; 0.5037 0.4115 0.7233; 0.3307 0.6714 0.2186; 0.3347 0.5006 0.4652; 0.3286 0.6776 0.7209; 0.6726 0.9993 0.9713; 0.8387 0.4021 0.2235; 0.6599 0.6763 0.2179", "Ca": "0.9951 0.6697 0.2245; 0.6620 0.0027 0.4722; 0.6724 0.5003 0.9822; 0.8395 0.7529 0.4662", "N": "0.0005 0.0032 0.2279; 0.1655 0.2451 0.2214; 0.9946 0.1592 0.4820; 0.1584 0.4139 0.4807; 0.0039 0.0024 0.7338; 0.1522 0.2437 0.7362; 0.0029 0.1627 0.9797; 0.1683 0.4134 0.9816; 0.0160 0.4826 0.2256; 0.1743 0.7698 0.2335; 0.0249 0.6514 0.4968; 0.1533 0.9150 0.4786; 0.9992 0.5101 0.7399; 0.1547 0.7621 0.7286; 0.9854 0.6585 0.9658; 0.1517 0.9238 0.9846; 0.3307 0.0069 0.2280; 0.5001 0.2464 0.2317; 0.3454 0.1755 0.4778; 0.5049 0.4103 0.4773; 0.3275 0.9920 0.7292; 0.5159 0.2413 0.7309; 0.3227 0.1727 0.9817; 0.4824 0.4152 0.9847; 0.3305 0.4863 0.2267; 0.4935 0.7663 0.2244; 0.3303 0.6754 0.4784; 0.4860 0.9008 0.4833; 0.3319 0.5017 0.7352; 0.4974 0.7644 0.7375; 0.3382 0.6624 0.9789; 0.4952 0.9121 0.9803; 0.6631 0.0042 0.2181; 0.8414 0.2309 0.2344; 0.6706 0.1898 0.4750; 0.8474 0.4118 0.4764; 0.6634 0.0030 0.7334; 0.8382 0.2329 0.7276; 0.6855 0.1741 0.9880; 0.8606 0.3975 0.9796; 0.6587 0.4892 0.2431; 0.8174 0.7729 0.2118; 0.6383 0.6570 0.4788; 0.8515 0.9305 0.4870; 0.6750 0.4998 0.7188; 0.8410 0.7612 0.7409; 0.6618 0.6886 0.9741; 0.8472 0.9199 0.9741"}}, "notes_on_the_results": {"doubts": ["In LDA no saddle was found near the free path's top, so it has no value there."]}, "run_times": ["one route's r²SCAN+rVV10 relaxations and elastic bands in our DFT code, with starts and steps from PET-MAD (96 atoms): 737 s on 8 vCPUs (AMD EPYC 9755).", "a search for paths with PET-MAD, and its r²SCAN+rVV10 saddles in our DFT code, 2 runs (96 atoms): 2,910 to 6,592 s each on 16 vCPUs (AMD EPYC 9755, Intel Xeon 6975P-C).", "r²SCAN+rVV10 single points in our DFT code, with a search for lower electronic states and Bader charges (96 atoms): 822 s on 8 vCPUs (AMD EPYC 9755).", "the phases, bands and saddle relaxed again in r²SCAN, in our DFT code, with steps from PET-MAD (96 atoms): 647 s on 8 vCPUs (AMD EPYC 9755).", "r²SCAN single points in our DFT code, with a search for lower electronic states (96 atoms): 353 s on 8 vCPUs (AMD EPYC 9755).", "the phases, bands and saddle relaxed again in PBEsol, in our DFT code, with steps from PET-MAD (96 atoms): 627 s on 8 vCPUs (AMD EPYC 9755).", "PBEsol single points in our DFT code, with a search for lower electronic states (96 atoms): 166 s on 8 vCPUs (AMD EPYC 9755).", "the phases, bands and saddle relaxed again in LDA, in our DFT code, with steps from PET-MAD (96 atoms): 677 s on 8 vCPUs (AMD EPYC 9755).", "LDA single points in our DFT code, with a search for lower electronic states (96 atoms): 162 s on 8 vCPUs (AMD EPYC 9755).", "HSE06 single points in our DFT code, with a search for lower electronic states (96 atoms): 56 s on one H100.", "r²SCAN+rVV10 single points in our DFT code, with a search for lower electronic states and Berry phases (96 atoms): 499 s on 8 vCPUs (AMD EPYC 9755).", "r²SCAN single points in our DFT code, with a search for lower electronic states and Berry phases (96 atoms): 484 s on 8 vCPUs (AMD EPYC 9755).", "PBEsol single points in our DFT code, with a search for lower electronic states and Berry phases (96 atoms): 160 s on 8 vCPUs (AMD EPYC 9755).", "LDA single points in our DFT code, with a search for lower electronic states and Berry phases (96 atoms): 135 s on 8 vCPUs (AMD EPYC 9755)."]}